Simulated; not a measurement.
{"formula": "WCo7", "space_group": "P-6m2", "property": "surface energy and work function", "of": {"face": "(1 0 -1 1)", "terminations": ["2 Co, with 2 Co at 1.01 Å and WCo at 1.49 Å beneath it as cut", "2 Co, with WCo at 0.97 Å beneath it as cut"]}, "method": {"name": "r²SCAN on a slab", "program": "dft", "known_error": "In our r²SCAN tests on four faces of Fe and Ni, work functions were 0.25 to 1.0 eV too low, and Fe's mean surface energy matched measurement; other magnets' are untested."}, "notes": ["The slab was started in the crystal's magnetic order, and no other was tried at the face.", "The surface stress is rough: in our test on one face of a metal, it went from 0.8 to 1.9 N/m with the mesh and the thickness.", "The moments are sizes, for each element's outermost atoms, however deep those lie. Each is within a sphere whose radius is about 0.4 of its atom's shortest bond, so a change in that bond at the face changes the value by that alone.", "The cut breaks 50.2 Co–Co (2.48 to 2.60 Å) and 16.7 W–Co (2.51 to 2.52 Å) bonds per nm², for the two new faces together.", "The slab's two sides differ, so its energy and stress are their means, and any pair of numbers is in the order of the terminations.", "The slab is bare and stoichiometric. A learned potential (PET-OMat) chose its cut and starting positions, from which r²SCAN relaxed it, with its middle held. A reconstruction may have been missed, and no other thickness was tried.", "The values leave out spin–orbit coupling.", "The remaining notes are on the crystal's structure and ground state.", "r²SCAN puts the magnetic metals Cr, Fe and Co too low in energy beside many of their compounds, so one that has been made can seem unstable, most of all where that element is among its competing phases.", "r²SCAN can give a metal moments that are too large, or that the real one lacks, and can choose the wrong order."], "values": {"mean_surface_energy_J_per_m2": 2.82, "work_function_eV": [4.58, 4.62], "mean_tensile_surface_stress_averaged_over_directions_N_per_m": 2.1, "outer_atoms_move_out_from_slab_middle_A": [{"Co": -0.13}, {"Co": -0.14}], "moment_within_spheres_of_topmost_atoms_μB": [{"Co": 1.84, "W": 0.49}, {"Co": 1.88, "W": 0.51}], "their_moment_within_spheres_in_the_crystal_μB": [{"Co": 1.42, "W": 0.49}, {"Co": 1.33, "W": 0.49}]}, "structure": {"cell": {"a": 5.03, "c": 4.048}, "sites": [["W", "1a", 0, 0, 0], ["Co", "1d", "1/3", "2/3", 0.5], ["Co", "3j", 0.4991, 0.5009, 0], ["Co", "3k", 0.8277, 0.1723, 0.5]], "relaxed_in": "r²SCAN", "starting_structure": "an ordered model of a disordered alloy, made by putting other elements into a structure from the Materials Project or the Crystallography Open Database and relaxing it with the learned potential PET-OMat", "slab": {"atoms": 32, "thickness_A": 11.9, "surface_cell": {"a": 5.03, "b": 6.46, "gamma": 67.1}}}, "ground_state": {"method": "r²SCAN", "program": "dft", "energy_above_hull_meV_per_atom": 161, "magnetic_order": "ferromagnetic"}, "notes_on_the_results": {"notes": ["Another cut of this face gives 2.72 J/m², as the mean of its two sides."]}, "run_times": {"this_property": ["The learned potential PET-OMat, first guess at the structure, which DFT may not use (8 atoms): 9 s on 4 vCPUs (AMD EPYC).", "The learned potential PET-OMat, screening and relaxations of candidate slabs, 3 runs (at most 96 atoms): from 42 s (1 face) to 88 s (12 faces) on 16 vCPUs, summing to 3.1 min.", "r²SCAN relaxation in a fixed cell, 5 runs (spin-polarised, cell with vacuum): from 46 s (24 atoms, 64 k-points, 5 steps) to 3.9 min (32 atoms, 64 k-points, 6 steps) on 16 vCPUs (AMD EPYC), summing to 9.8 min.", "r²SCAN single point, 8 runs (spin-polarised): from 18 s (8 atoms, 2,057 k-points) to 3.5 min (32 atoms, 121 k-points, cell with vacuum) on 16 vCPUs (AMD EPYC), summing to 12 min.", "Together these used 6.7 vCPU-hours.", "These runs were for 5 cuts of its faces together."]}}